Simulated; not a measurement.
{"formula": "CuInTe2", "space_group": "I-42d", "property": "relaxed structure and ground state", "method": {"name": "PBEsol", "program": "dft", "in_general": "The crystal is relaxed with density functional theory in a plane-wave PAW code, using PBEsol, a GGA functional, with spin. DFT starts from a learned potential's guess (PET-MAD or PET-OMat) where that lies near the starting structure, and from the starting structure too where the guess goes far. A few collinear magnetic orders are tried wherever a moment survives, and the relaxation keeps the starting symmetry unless such an order lowers it. All this is at 0 K, for perfectly ordered crystals, without zero-point energy, spin–orbit coupling, a Hubbard U or long-range dispersion forces."}, "structure": {"cell": {"a": 6.179, "c": 12.389}, "sites": [["Cu", "4a", 0, 0, 0], ["In", "4b", 0, 0, 0.5], ["Te", "8d", 0.2129, 0.25, 0.125]], "relaxed_in": "PBEsol", "starting_structure": "a measured one from the Crystallography Open Database", "before_relaxation": {"space_group": "I-42d", "cell": {"a": 6.167, "c": 12.34}, "sites": [["Cu", "4a", 0, 0, 0], ["In", "4b", 0, 0, 0.5], ["Te", "8d", 0.225, 0.25, 0.125]]}}, "values": {"volume_Å3_per_atom": 29.56, "density_g_per_cm3": 6.09, "formation_energy_eV_per_atom": -0.219, "band_gap_eV": 0.0, "magnetic_order": "none"}, "measured": ["Measured at an unlisted temperature: a = 6.167 Å and c = 12.340 Å (Hahn et al., Zeitschrift für anorganische und allgemeine Chemie 271, 153, 1953; COD 1542207). The relaxed volume is 0.8% larger. In the measured cell, the relaxed fractional coordinates put every atom within 0.08 Å of its measured place."], "notes_on_the_results": {"notes": ["Relaxed CuInTe₂: space group I-42d, 8 atoms in the primitive cell, 29.56 Å³ per atom, 6.09 g/cm³", "Neighbours: Cu has 4 Te at 2.55 Å [CuTe₄ tetrahedron, angles 105 to 112°]. In has 4 Te at 2.82 Å [InTe₄ tetrahedron]. Te has 2 Cu at 2.55 Å (118° apart) and 2 In at 2.82 Å.", "Formation energy: −0.219 eV per atom, from fcc Cu (space group Fm-3m), tetragonal In (space group I4/mmm) and trigonal Te (space group P3_121).", "Magnetism: no moments. No lower state came from starting with parallel spins.", "Band gap (PBEsol): none, or under 0.05 eV, as the valence and conduction bands touch or nearly do. The density of states at the Fermi level, averaged over about 0.1 eV, is under 0.02 per eV per atom."]}, "run_times": {"this_calculation": ["PBEsol single point, 5 runs (8 atoms): from 8 s (147 k-points, light settings) to 25 s (147 k-points, spin-polarised, light settings) on 4 vCPUs (Intel Xeon), summing to 82 s.", "PBEsol relaxation (8 atoms, 147 k-points, 5 steps): 43 s on 4 vCPUs (Intel Xeon).", "PBEsol single point with band energies, 2 runs (8 atoms, 200 k-points): 14 s (bands at 10 k-points) and 39 s (bands at 99 k-points) on 4 vCPUs (Intel Xeon).", "PBEsol single point with band energies (8 atoms, 200 k-points, bands at 301 k-points): 26 s on 16 vCPUs (Intel Xeon).", "Together these used 19 vCPU-minutes."]}}